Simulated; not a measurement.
{"material": "Ta₂Co on β-Ga₂O₃(001)", "family": "contacts to zinc oxide and gallium oxide", "design": {"semiconductor": "beta-Ga2O3", "face": "(001)", "contact": "Ta2Co"}, "name": "Ta₂Co on β-Ga₂O₃(001)", "semiconductor": "beta-Ga2O3", "semiconductor_face": "(001)", "contact": "Ta2Co", "contact_structure": "relaxed from COD 1524529", "contact_space_group": "I4/mcm", "spin": "none, so any magnetic order is left out", "terminating_element": null, "segregated_element": null, "method": "Periodic cells of alternating semiconductor and contact, each with two interfaces and its own orientation of the contact, which takes the strain. The learned potential PET-MAD chose each cell's endings and arrangement. The DFT code then relaxed all but the semiconductor's middle in r²SCAN (PAW, 480 eV). A barrier joins r²SCAN's Fermi level to the bulk's HSE06 band edges through the electrostatic potential in that middle. It and the interface energy are means of the cell's two interfaces. The interface energy is against the bulk semiconductor and the strained contact, whose strain energy is the learned potential's, at the chemical potentials given, which are in the middle of any range that is left free, and against the pure element for any added atoms. That with no reservoir has each cell at the potentials that favour it least, of those that the two crystals allow. A relaxation has settled once its forces are under 0.12 eV/Å and the next step promises under 0.03 eV, or once they are under 0.35 eV/Å and two steps have gained under 0.03 eV.", "check_against_measurements": {"summary": "This method failed its comparison with measurements on such contacts. Against published electron barriers of 28 contacts on ZnO and β-Ga₂O₃, it was 0.57 eV off (root mean square), and 0.28 eV too low on average. The difference between two contacts was 0.75 eV off, which is worse than the 0.25 eV of predicting none, as it makes barriers vary with the metal far more than measured ones do. Compounds and interface energies are unchecked. That comparison came before the search was made to favour stoichiometric faces, and a rerun of most of its cases was still worse than predicting none. The calculated gaps of ZnO and β-Ga₂O₃ are only 2.50 and 4.19 eV, against a measured 3.35 (as quoted in Allen's thesis, University of Canterbury, 2008) and 4.88 (as quoted by Mock et al., Physical Review B 96, 245205, 2017), so hole barriers are probably too low. So these values are this method's, and aren't known to be a real contact's.", "properties": {}}, "notes": ["every interface is clean and at 0 K; the search lets the outer 3 to 4 Å of each crystal mix, which for a reactive metal can take up most or all of the contact, as that may be only 11 Å thick", "the search is short and can miss the lowest arrangement, and the barriers have no image lowering or band bending", "the k-mesh is shifted to leave out the zone's centre, so states at a band's very edge aren't sampled; a negative barrier means that the Fermi level lies in the band, and its size is rough", "in choosing the cells, any more or less O than a stoichiometric face has was priced at whichever end of the semiconductor's range of chemical potentials favours it least"], "caution": "Some of these results are doubtful; see the notes after them.", "electron_barrier_eV": -0.02, "hole_barrier_eV": 4.2, "hse06_band_gap_eV": 4.19, "interface_energy_J_per_m2": -0.39, "interface_energy_with_no_reservoir_J_per_m2": 1.17, "values_are": "means over the cells", "cells_without_a_result": 0, "barrier_standard_error_eV": 0.19, "barrier_standard_error_is": "from the 0.27 eV by which such a contact's cells usually scatter", "chemical_potentials_against_the_elements_eV": {"Ga": -2.61, "O": -1.74, "Ta": -0.14, "Co": -0.28}, "cells": [{"contact_face": "(001)", "contact_strains_percent": [0.8, -0.1], "area_angstrom2": 74.5, "formula": "Co20Ga64O105Ta48", "electron_barrier_eV": -0.06, "hole_barrier_eV": 4.24, "interface_energy_J_per_m2": -0.77, "rough_electron_barriers_at_the_semiconductors_upper_and_lower_faces_from_the_field_in_its_middle_eV": [-0.29, 0.18], "k_mesh": [4, 2, 1], "largest_force_eV_per_angstrom": 0.079, "relaxation_settled": true, "thickest_mixed_layer_angstrom": 0.0, "contact_atoms": 68, "contact_atoms_over_3.6_angstrom_from_the_semiconductors": 44, "structure_from_the_learned_potential": {"lattice_angstrom": [[-6.077, 0.0, 0.0], [0.0, -12.256, 0.0], [0.322, -0.062, 38.194]], "species": ["Ta", "Ta", "Ta", "Ta", "Ta", "Ta", "Ta", "Ta", "Co", "Co", "Co", "Co", "Ta", "Ta", "Ta", "Ta", "Ta", "Ta", "Ta", "Ta", "O", "O", "O", "O", "O", "O", "O", "O", "O", "Ga", "Ga", "Ga", "Ga", "O", "O", "O", "O", "Ga", "Ga", "Ga", "Ga", "O", "O", "O", "O", "O", "O", "O", "O", "Ga", "Ga", "Ga", "Ga", "O", "O", "O", "O", "Ga", "Ga", "Ga", "Ga", "O", "O", "O", "O", "O", "O", "O", "O", "Ga", "Ga", "Ga", "Ga", "O", "O", "O", "O", "Ga", "Ga", "Ga", "Ga", "O", "O", "O", "O", "O", "O", "O", "O", "Ga", "Ga", "Ga", "Ga", "O", "O", "O", "O", "Ga", "Ga", "Ga", "Ga", "O", "O", "O", "O", "O", "O", "O", "O", "Ga", "Ga", "Ga", "Ga", "O", "O", "O", "O", "Ga", "Ga", "Ga", "Ga", "O", "O", "O", "O", "O", "O", "O", "O", "Ga", "Ga", "Ga", "Ga", "O", "O", "O", "O", "Ga", "Ga", "Ga", "Ga", "O", "O", "O", "O", "O", "O", "O", "O", "Ga", "Ga", "Ga", "Ga", "O", "O", "O", "O", "Ga", "Ga", "Ga", "Ga", "O", "O", "O", "O", "O", "O", "O", "O", "Ga", "Ga", "Ga", "Ga", "O", "O", "O", "O", "Ga", "Ga", "Ga", "Ga", "O", "O", "O", "O", "O", "O", "O", "O", "Ta", "Ta", "Ta", "Ta", "Ta", "Ta", "Ta", "Ta", "Co", "Co", "Co", "Co", "Ta", "Ta", "Ta", "Ta", "Ta", "Ta", "Ta", "Ta", "Co", "Co", "Co", "Co", "Ta", "Ta", "Ta", "Ta", "Ta", "Ta", "Ta", "Ta", "Co", "Co", "Co", "Co", "Ta", "Ta", "Ta", "Ta", "Ta", "Ta", "Ta", "Ta", "Co", "Co", "Co", "Co"], "cartesian_positions_angstrom": [[-2.523, -9.785, -15.654], [-5.57, -8.656, -15.503], [-5.521, -2.595, -15.438], [-4.43, -11.754, -15.432], [-2.55, -3.644, -15.404], [-1.442, -6.68, -15.423], [-1.382, -0.629, -15.399], [-4.54, -5.631, -15.312], [-3.504, -7.641, -14.211], [-3.485, -1.379, -14.106], [-0.359, -10.856, -14.091], [-0.549, -4.727, -13.974], [-1.518, -8.791, -13.3], [-4.417, -9.643, -13.134], [-1.368, -2.625, -13.056], [-4.438, -3.589, -13.054], [-2.642, -5.764, -12.844], [-2.226, -11.803, -12.817], [-5.304, -0.456, -12.788], [-5.648, -6.694, -12.67], [-2.7, -9.995, -12.133], [-5.814, -2.31, -11.805], [-2.914, -2.815, -11.797], [-4.744, -8.355, -11.659], [-1.24, -7.853, -11.636], [-4.729, -12.154, -10.896], [-1.711, -12.204, -10.878], [-2.885, -5.879, -10.85], [-5.853, -5.952, -10.763], [-1.638, -8.903, -10.116], [-5.938, -2.826, -9.992], [-2.9, -2.896, -9.953], [-4.689, -8.981, -9.938], [-0.151, -9.978, -9.937], [-1.351, -3.833, -9.829], [-4.452, -3.826, -9.814], [-3.129, -9.91, -9.702], [-1.356, -5.752, -9.606], [-0.13, -11.851, -9.6], [-3.148, -11.836, -9.573], [-4.416, -5.72, -9.539], [-3.072, -1.432, -8.876], [-0.031, -1.412, -8.862], [-1.508, -7.556, -8.846], [-4.526, -7.555, -8.806], [-4.597, -11.647, -8.184], [-1.555, -11.66, -8.172], [-3.0, -5.512, -8.152], [-6.043, -5.524, -8.129], [-3.007, -7.388, -7.386], [-4.583, -1.248, -7.392], [-1.546, -1.246, -7.386], [-6.049, -7.374, -7.378], [-6.048, -9.32, -7.202], [-1.55, -3.17, -7.167], [-4.586, -3.172, -7.161], [-3.019, -9.305, -7.097], [-1.497, -10.31, -6.825], [-0.03, -4.182, -6.813], [-4.536, -10.318, -6.811], [-3.066, -4.184, -6.81], [-4.532, -7.024, -6.26], [-3.063, -0.895, -6.275], [-1.495, -7.031, -6.265], [-0.021, -0.9, -6.274], [-4.559, -10.783, -5.054], [-3.043, -4.637, -5.054], [-1.51, -10.775, -5.062], [-0.006, -4.632, -5.054], [-4.557, -7.505, -4.484], [-3.038, -1.377, -4.484], [-1.519, -7.505, -4.484], [0.0, -1.377, -4.484], [-4.557, -2.371, -4.196], [-3.038, -8.498, -4.196], [-1.519, -2.371, -4.196], [0.0, -8.498, -4.196], [-4.557, -4.28, -3.866], [-3.038, -10.408, -3.866], [-1.519, -4.28, -3.866], [0.0, -10.408, -3.866], [-4.557, -6.171, -3.178], [-3.038, -0.043, -3.178], [-1.519, -6.171, -3.178], [0.0, -0.043, -3.178], [-4.557, -10.242, -2.462], [-3.038, -4.115, -2.462], [-1.519, -10.242, -2.462], [0.0, -4.115, -2.462], [-4.557, -12.133, -1.775], [-3.038, -6.005, -1.775], [-1.519, -12.133, -1.775], [0.0, -6.005, -1.775], [-4.557, -1.787, -1.445], [-3.038, -7.915, -1.445], [-1.519, -1.787, -1.445], [0.0, -7.915, -1.445], [-4.557, -8.908, -1.156], [-3.038, -2.78, -1.156], [-1.519, -8.908, -1.156], [0.0, -2.78, -1.156], [-4.557, -5.652, -0.616], [-3.038, -11.78, -0.616], [-1.519, -5.652, -0.616], [0.0, -11.78, -0.616], [-4.557, -9.376, 0.616], [-3.038, -3.248, 0.616], [-1.519, -9.376, 0.616], [0.0, -3.248, 0.616], [-4.557, -6.119, 1.156], [-3.038, -12.247, 1.156], [-1.519, -6.119, 1.156], [0.0, -12.247, 1.156], [-4.557, -0.985, 1.445], [-3.038, -7.113, 1.445], [-1.519, -0.985, 1.445], [0.0, -7.113, 1.445], [-4.557, -2.894, 1.775], [-3.038, -9.022, 1.775], [-1.519, -2.894, 1.775], [0.0, -9.022, 1.775], [-4.557, -4.785, 2.462], [-3.038, -10.913, 2.462], [-1.519, -4.785, 2.462], [0.0, -10.913, 2.462], [-4.557, -8.857, 3.178], [-3.038, -2.729, 3.178], [-1.519, -8.857, 3.178], [0.0, -2.729, 3.178], [-4.557, -10.747, 3.866], [-3.038, -4.619, 3.866], [-1.519, -10.747, 3.866], [0.0, -4.619, 3.866], [-4.557, -0.401, 4.196], [-3.038, -6.529, 4.196], [-1.519, -0.401, 4.196], [0.0, -6.529, 4.196], [-4.557, -7.522, 4.484], [-3.038, -1.394, 4.484], [-1.519, -7.522, 4.484], [0.0, -1.394, 4.484], [-4.549, -4.261, 5.064], [-3.048, -10.386, 5.059], [-1.507, -4.256, 5.06], [-0.008, -10.393, 5.064], [-4.508, -8.003, 6.265], [-3.082, -1.852, 6.281], [-1.48, -7.986, 6.282], [-0.05, -1.861, 6.268], [-3.084, -10.861, 6.808], [-1.465, -4.728, 6.812], [-0.051, -10.857, 6.821], [-4.5, -4.722, 6.824], [-2.98, -5.741, 7.133], [-1.571, -11.868, 7.157], [-6.019, -5.732, 7.186], [-4.606, -11.857, 7.192], [-6.02, -7.659, 7.37], [-4.615, -1.528, 7.376], [-2.994, -7.655, 7.396], [-1.568, -1.534, 7.398], [-6.032, -9.487, 8.123], [-4.621, -3.349, 8.123], [-2.974, -9.519, 8.149], [-1.592, -3.384, 8.145], [-4.519, -7.515, 8.856], [-0.047, -1.382, 8.872], [-3.055, -1.343, 8.938], [-1.51, -7.459, 8.948], [-4.356, -9.339, 9.561], [-1.304, -9.309, 9.579], [-0.186, -3.203, 9.577], [-3.247, -3.188, 9.585], [-3.41, -5.098, 9.675], [-1.22, -11.225, 9.744], [-0.273, -5.082, 9.826], [-4.36, -11.225, 9.847], [-2.781, -12.118, 9.978], [-1.854, -5.977, 9.987], [-4.887, -6.132, 9.997], [-5.833, -0.003, 10.033], [-5.819, -9.141, 10.81], [-4.771, -2.997, 10.83], [-2.764, -9.158, 10.853], [-1.756, -3.036, 10.853], [-5.208, -6.742, 11.735], [-5.614, -0.669, 11.776], [-2.224, -5.744, 11.831], [-2.593, -11.918, 11.835], [-5.301, -8.829, 12.74], [-2.34, -9.702, 12.793], [-5.114, -2.627, 12.794], [-1.996, -3.631, 12.799], [-1.195, -0.532, 13.079], [-4.008, -5.795, 13.096], [-4.264, -11.838, 13.108], [-0.992, -6.692, 13.133], [-0.044, -4.584, 14.041], [-0.244, -10.727, 14.031], [-3.203, -1.759, 14.047], [-3.15, -7.824, 14.102], [-4.2, -9.813, 15.347], [-1.111, -8.748, 15.365], [-1.102, -2.603, 15.371], [-4.11, -3.724, 15.369], [-5.206, -6.775, 15.453], [-2.145, -5.685, 15.464], [-2.259, -11.805, 15.448], [-5.265, -0.63, 15.451], [-3.158, -7.775, 16.606], [-3.18, -1.651, 16.591], [-0.164, -10.8, 16.584], [-0.095, -4.666, 16.597], [-1.12, -0.649, 17.845], [-1.097, -6.764, 17.866], [-5.221, -8.748, 17.836], [-5.222, -2.618, 17.838], [-4.17, -11.815, 17.853], [-4.133, -5.68, 17.867], [-2.201, -9.833, 17.83], [-2.17, -3.697, 17.848], [-0.138, -10.831, 19.067], [-0.125, -4.684, 19.094], [-3.17, -1.634, 19.08], [-3.17, -7.747, 19.07], [-4.156, -3.7, 20.31], [-4.154, -9.84, 20.272], [-2.17, -11.831, 20.3], [-2.192, -5.671, 20.313], [-1.12, -2.634, 20.33], [-1.094, -8.731, 20.252], [-5.227, -0.654, 20.309], [-5.214, -6.749, 20.328], [-3.155, -1.632, 21.562], [-3.182, -7.715, 21.524], [-0.15, -4.699, 21.604], [-0.102, -10.854, 21.556]]}, "structure_relaxed_in_r2scan": {"lattice_angstrom": [[-6.077, 0.0, 0.0], [0.0, -12.256, 0.0], [0.27, -0.021, 38.246]], "species": ["Ta", "Ta", "Ta", "Ta", "Ta", "Ta", "Ta", "Ta", "Co", "Co", "Co", "Co", "Ta", "Ta", "Ta", "Ta", "Ta", "Ta", "Ta", "Ta", "O", "O", "O", "O", "O", "O", "O", "O", "O", "Ga", "Ga", "Ga", "Ga", "O", "O", "O", "O", "Ga", "Ga", "Ga", "Ga", "O", "O", "O", "O", "O", "O", "O", "O", "Ga", "Ga", "Ga", "Ga", "O", "O", "O", "O", "Ga", "Ga", "Ga", "Ga", "O", "O", "O", "O", "O", "O", "O", "O", "Ga", "Ga", "Ga", "Ga", "O", "O", "O", "O", "Ga", "Ga", "Ga", "Ga", "O", "O", "O", "O", "O", "O", "O", "O", "Ga", "Ga", "Ga", "Ga", "O", "O", "O", "O", "Ga", "Ga", "Ga", "Ga", "O", "O", "O", "O", "O", "O", "O", "O", "Ga", "Ga", "Ga", "Ga", "O", "O", "O", "O", "Ga", "Ga", "Ga", "Ga", "O", "O", "O", "O", "O", "O", "O", "O", "Ga", "Ga", "Ga", "Ga", "O", "O", "O", "O", "Ga", "Ga", "Ga", "Ga", "O", "O", "O", "O", "O", "O", "O", "O", "Ga", "Ga", "Ga", "Ga", "O", "O", "O", "O", "Ga", "Ga", "Ga", "Ga", "O", "O", "O", "O", "O", "O", "O", "O", "Ga", "Ga", "Ga", "Ga", "O", "O", "O", "O", "Ga", "Ga", "Ga", "Ga", "O", "O", "O", "O", "O", "O", "O", "O", "Ta", "Ta", "Ta", "Ta", "Ta", "Ta", "Ta", "Ta", "Co", "Co", "Co", "Co", "Ta", "Ta", "Ta", "Ta", "Ta", "Ta", "Ta", "Ta", "Co", "Co", "Co", "Co", "Ta", "Ta", "Ta", "Ta", "Ta", "Ta", "Ta", "Ta", "Co", "Co", "Co", "Co", "Ta", "Ta", "Ta", "Ta", "Ta", "Ta", "Ta", "Ta", "Co", "Co", "Co", "Co"], "cartesian_positions_angstrom": [[-2.474, -9.847, -15.624], [-5.512, -8.724, -15.521], [-5.49, -2.645, -15.411], [-4.386, -11.813, -15.417], [-2.522, -3.691, -15.383], [-1.402, -6.739, -15.436], [-1.332, -0.653, -15.368], [-4.488, -5.664, -15.304], [-3.481, -7.691, -14.259], [-3.439, -1.453, -14.135], [-0.314, -10.852, -14.122], [-0.529, -4.755, -14.028], [-1.426, -8.788, -13.325], [-4.31, -9.66, -13.103], [-1.316, -2.673, -13.058], [-4.394, -3.628, -13.047], [-2.578, -5.87, -12.819], [-2.201, -11.762, -12.821], [-5.251, -0.458, -12.772], [-5.618, -6.688, -12.68], [-2.537, -9.912, -12.022], [-5.754, -2.316, -11.776], [-2.857, -2.84, -11.779], [-4.744, -8.372, -11.638], [-1.278, -7.68, -11.687], [-4.78, -12.133, -10.825], [-1.763, -12.188, -10.831], [-2.876, -5.836, -10.795], [-5.808, -5.92, -10.74], [-1.748, -8.894, -10.233], [-5.924, -2.81, -9.978], [-2.882, -2.876, -9.952], [-4.77, -8.971, -9.913], [-0.245, -9.937, -9.912], [-1.334, -3.815, -9.755], [-4.434, -3.791, -9.737], [-3.214, -9.893, -9.63], [-1.315, -5.749, -9.628], [-0.215, -11.828, -9.625], [-3.224, -11.82, -9.588], [-4.381, -5.694, -9.538], [-3.083, -1.423, -8.836], [-0.055, -1.4, -8.826], [-1.536, -7.564, -8.871], [-4.549, -7.542, -8.776], [-4.611, -11.641, -8.131], [-1.567, -11.646, -8.132], [-3.025, -5.51, -8.097], [-6.065, -5.521, -8.094], [-3.006, -7.378, -7.411], [-4.602, -1.228, -7.398], [-1.562, -1.226, -7.394], [-6.051, -7.36, -7.39], [-6.042, -9.301, -7.142], [-1.57, -3.15, -7.089], [-4.607, -3.15, -7.082], [-3.015, -9.282, -7.025], [-1.494, -10.293, -6.832], [-0.052, -4.171, -6.813], [-4.527, -10.306, -6.81], [-3.088, -4.17, -6.804], [-4.535, -7.023, -6.24], [-3.076, -0.886, -6.25], [-1.497, -7.036, -6.253], [-0.035, -0.889, -6.248], [-4.558, -10.764, -5.029], [-3.045, -4.625, -5.026], [-1.51, -10.753, -5.04], [-0.009, -4.622, -5.03], [-4.557, -7.505, -4.484], [-3.038, -1.377, -4.484], [-1.519, -7.505, -4.484], [0.0, -1.377, -4.484], [-4.557, -2.371, -4.196], [-3.038, -8.498, -4.196], [-1.519, -2.371, -4.196], [0.0, -8.498, -4.196], [-4.557, -4.28, -3.866], [-3.038, -10.408, -3.866], [-1.519, -4.28, -3.866], [0.0, -10.408, -3.866], [-4.557, -6.171, -3.178], [-3.038, -0.043, -3.178], [-1.519, -6.171, -3.178], [0.0, -0.043, -3.178], [-4.557, -10.242, -2.462], [-3.038, -4.115, -2.462], [-1.519, -10.242, -2.462], [0.0, -4.115, -2.462], [-4.557, -12.133, -1.775], [-3.038, -6.005, -1.775], [-1.519, -12.133, -1.775], [0.0, -6.005, -1.775], [-4.557, -1.787, -1.445], [-3.038, -7.915, -1.445], [-1.519, -1.787, -1.445], [0.0, -7.915, -1.445], [-4.557, -8.908, -1.156], [-3.038, -2.78, -1.156], [-1.519, -8.908, -1.156], [0.0, -2.78, -1.156], [-4.557, -5.652, -0.616], [-3.038, -11.78, -0.616], [-1.519, -5.652, -0.616], [0.0, -11.78, -0.616], [-4.557, -9.376, 0.616], [-3.038, -3.248, 0.616], [-1.519, -9.376, 0.616], [0.0, -3.248, 0.616], [-4.557, -6.119, 1.156], [-3.038, -12.247, 1.156], [-1.519, -6.119, 1.156], [0.0, -12.247, 1.156], [-4.557, -0.985, 1.445], [-3.038, -7.113, 1.445], [-1.519, -0.985, 1.445], [0.0, -7.113, 1.445], [-4.557, -2.894, 1.775], [-3.038, -9.022, 1.775], [-1.519, -2.894, 1.775], [0.0, -9.022, 1.775], [-4.557, -4.785, 2.462], [-3.038, -10.913, 2.462], [-1.519, -4.785, 2.462], [0.0, -10.913, 2.462], [-4.557, -8.857, 3.178], [-3.038, -2.729, 3.178], [-1.519, -8.857, 3.178], [0.0, -2.729, 3.178], [-4.557, -10.747, 3.866], [-3.038, -4.619, 3.866], [-1.519, -10.747, 3.866], [0.0, -4.619, 3.866], [-4.557, -0.401, 4.196], [-3.038, -6.529, 4.196], [-1.519, -0.401, 4.196], [0.0, -6.529, 4.196], [-4.557, -7.522, 4.484], [-3.038, -1.394, 4.484], [-1.519, -7.522, 4.484], [0.0, -1.394, 4.484], [-4.547, -4.275, 5.039], [-3.048, -10.404, 5.033], [-1.507, -4.271, 5.033], [-0.009, -10.409, 5.039], [-4.506, -8.007, 6.242], [-3.079, -1.856, 6.26], [-1.476, -7.987, 6.258], [-0.049, -1.871, 6.246], [-3.098, -10.869, 6.807], [-1.452, -4.735, 6.81], [-0.066, -10.864, 6.823], [-4.485, -4.73, 6.825], [-2.968, -5.756, 7.067], [-1.581, -11.885, 7.091], [-6.007, -5.749, 7.106], [-4.618, -11.876, 7.118], [-6.014, -7.674, 7.377], [-4.616, -1.544, 7.381], [-2.986, -7.672, 7.403], [-1.567, -1.548, 7.407], [-6.05, -9.49, 8.078], [-4.59, -3.355, 8.087], [-2.986, -9.523, 8.096], [-1.568, -3.388, 8.103], [-4.504, -7.519, 8.823], [-0.039, -1.387, 8.835], [-3.04, -1.344, 8.911], [-1.495, -7.463, 8.91], [-4.251, -9.337, 9.602], [-1.206, -9.311, 9.616], [-0.228, -3.206, 9.604], [-3.285, -3.19, 9.612], [-3.393, -5.111, 9.635], [-1.187, -11.241, 9.698], [-0.257, -5.099, 9.749], [-4.324, -11.241, 9.779], [-2.75, -12.122, 9.984], [-1.832, -5.981, 9.98], [-4.867, -6.135, 9.988], [-5.799, -0.009, 10.016], [-5.732, -9.143, 10.774], [-4.806, -3.0, 10.797], [-2.692, -9.172, 10.808], [-1.778, -3.053, 10.82], [-5.187, -6.746, 11.714], [-5.588, -0.661, 11.754], [-2.194, -5.729, 11.808], [-2.572, -11.89, 11.829], [-5.316, -8.801, 12.769], [-2.363, -9.731, 12.819], [-5.128, -2.639, 12.812], [-2.018, -3.655, 12.815], [-1.219, -0.57, 13.078], [-4.021, -5.793, 13.095], [-4.305, -11.832, 13.095], [-1.027, -6.714, 13.142], [-0.069, -4.608, 14.111], [-0.255, -10.759, 14.09], [-3.2, -1.71, 14.098], [-3.197, -7.831, 14.144], [-4.217, -9.828, 15.366], [-1.137, -8.746, 15.376], [-1.113, -2.62, 15.387], [-4.12, -3.716, 15.382], [-5.228, -6.764, 15.45], [-2.163, -5.693, 15.461], [-2.282, -11.812, 15.453], [-5.289, -0.636, 15.455], [-3.16, -7.769, 16.64], [-3.184, -1.649, 16.632], [-0.166, -10.809, 16.624], [-0.097, -4.679, 16.64], [-1.13, -0.648, 17.876], [-1.104, -6.754, 17.898], [-5.248, -8.744, 17.862], [-5.247, -2.618, 17.881], [-4.176, -11.817, 17.88], [-4.135, -5.681, 17.899], [-2.215, -9.838, 17.861], [-2.196, -3.698, 17.886], [-0.158, -10.831, 19.101], [-0.145, -4.686, 19.13], [-3.196, -1.64, 19.117], [-3.19, -7.747, 19.099], [-4.164, -3.694, 20.366], [-4.141, -9.84, 20.297], [-2.186, -11.844, 20.349], [-2.211, -5.662, 20.357], [-1.124, -2.631, 20.373], [-1.099, -8.732, 20.294], [-5.248, -0.659, 20.348], [-5.236, -6.747, 20.365], [-3.158, -1.643, 21.598], [-3.177, -7.732, 21.543], [-0.154, -4.694, 21.638], [-0.091, -10.847, 21.572]]}}, {"contact_face": "(101)", "contact_strains_percent": [4.1, -0.1], "area_angstrom2": 74.5, "formula": "Co21Ga64O103Ta42", "electron_barrier_eV": 0.02, "hole_barrier_eV": 4.16, "interface_energy_J_per_m2": -0.0, "rough_electron_barriers_at_the_semiconductors_upper_and_lower_faces_from_the_field_in_its_middle_eV": [0.21, -0.17], "k_mesh": [4, 2, 1], "largest_force_eV_per_angstrom": 0.101, "relaxation_settled": true, "thickest_mixed_layer_angstrom": 0.2, "contact_atoms": 63, "contact_atoms_over_3.6_angstrom_from_the_semiconductors": 32, "structure_from_the_learned_potential": {"lattice_angstrom": [[6.077, 0.0, 0.0], [3.038, 12.256, 0.0], [0.031, -3.604, 36.705]], "species": ["Ta", "Ta", "Ta", "Co", "Co", "Co", "Ta", "Ta", "Ta", "Ta", "Ta", "Ta", "Co", "Co", "Co", "Ta", "O", "Ta", "Ta", "O", "O", "O", "O", "O", "O", "O", "Ga", "Ga", "O", "O", "Ga", "Ga", "O", "O", "Ga", "Ga", "Ga", "Ga", "O", "O", "O", "O", "O", "O", "O", "O", "Ga", "Ga", "Ga", "Ga", "O", "O", "O", "O", "Ga", "Ga", "Ga", "Ga", "O", "O", "O", "O", "O", "O", "O", "O", "Ga", "Ga", "Ga", "Ga", "O", "O", "O", "O", "Ga", "Ga", "Ga", "Ga", "O", "O", "O", "O", "O", "O", "O", "O", "Ga", "Ga", "Ga", "Ga", "O", "O", "O", "O", "Ga", "Ga", "Ga", "Ga", "O", "O", "O", "O", "O", "O", "O", "O", "Ga", "Ga", "Ga", "Ga", "O", "O", "O", "O", "Ga", "Ga", "Ga", "Ga", "O", "O", "O", "O", "O", "O", "O", "O", "Ga", "Ga", "Ga", "Ga", "O", "O", "O", "O", "Ga", "Ga", "Ga", "Ga", "O", "O", "O", "O", "O", "O", "O", "O", "Ga", "Ga", "Ga", "Ga", "O", "O", "O", "O", "Ga", "Ga", "Ga", "Ga", "O", "O", "O", "O", "O", "O", "O", "O", "Ga", "Ga", "Ga", "Ga", "O", "Ga", "O", "O", "O", "Ga", "Ga", "Ga", "O", "O", "O", "O", "O", "O", "Ta", "Ta", "Ta", "O", "Co", "Co", "Co", "Ta", "Ta", "Ta", "Ta", "Ta", "Ta", "Co", "Co", "Co", "Ta", "Ta", "Ta", "Ta", "Ta", "Ta", "Co", "Co", "Co", "Ta", "Ta", "Ta", "Ta", "Ta", "Ta", "Co", "Co", "Co", "Ta", "Ta", "Ta", "Ta", "Ta", "Ta", "Co", "Co", "Co", "Ta", "Ta", "Ta"], "cartesian_positions_angstrom": [[4.896, 4.982, -15.043], [7.997, 9.009, -15.009], [1.914, 0.824, -14.956], [0.891, 3.317, -14.608], [7.077, 11.526, -14.462], [3.989, 7.468, -14.464], [1.864, 5.879, -14.42], [5.023, 1.685, -14.341], [5.025, 9.904, -14.287], [2.984, 3.403, -13.222], [3.108, 11.444, -13.044], [6.022, 7.335, -12.99], [0.989, 1.636, -12.708], [6.92, 9.764, -12.694], [3.757, 5.73, -12.657], [6.124, 4.443, -12.606], [4.033, 1.794, -12.545], [2.735, 7.986, -12.444], [3.084, 0.035, -12.294], [2.782, 9.929, -11.693], [4.33, 4.143, -11.654], [1.539, 3.455, -11.655], [1.189, 0.129, -11.289], [6.097, 6.275, -10.965], [3.035, 6.544, -10.942], [4.339, 0.052, -10.644], [6.086, 9.582, -10.494], [4.429, 3.284, -10.02], [4.598, 8.508, -9.961], [5.94, 2.253, -9.896], [3.018, 9.41, -9.877], [1.443, 3.169, -9.832], [7.538, 8.469, -9.807], [2.981, 2.207, -9.79], [5.994, 0.366, -9.661], [4.587, 6.603, -9.643], [7.552, 6.579, -9.627], [3.111, 0.396, -9.213], [1.51, 4.717, -8.886], [4.528, 4.724, -8.88], [5.99, 10.773, -8.867], [3.033, 10.879, -8.825], [3.03, 6.747, -8.215], [1.474, 0.635, -8.208], [6.057, 6.731, -8.201], [4.592, 0.598, -8.03], [3.038, 4.905, -7.425], [4.559, 10.933, -7.419], [6.069, 4.91, -7.406], [7.603, 10.958, -7.338], [6.091, 2.969, -7.21], [4.522, 9.028, -7.193], [3.031, 2.954, -7.181], [7.607, 9.059, -7.14], [6.066, 8.077, -6.851], [3.024, 8.02, -6.804], [1.512, 1.95, -6.806], [4.57, 2.005, -6.775], [6.059, 11.337, -6.281], [4.551, 5.213, -6.282], [3.064, 11.332, -6.27], [1.52, 5.229, -6.285], [3.036, 7.585, -5.048], [1.517, 1.483, -5.063], [6.073, 7.62, -5.08], [4.56, 1.495, -5.046], [6.076, 10.878, -4.484], [4.557, 4.751, -4.484], [3.038, 10.878, -4.484], [1.519, 4.751, -4.484], [3.038, 3.757, -4.196], [4.557, 9.885, -4.196], [6.076, 3.757, -4.196], [7.596, 9.885, -4.196], [3.038, 1.848, -3.866], [4.557, 7.976, -3.866], [6.076, 1.848, -3.866], [7.596, 7.976, -3.866], [6.076, 12.213, -3.178], [4.557, 6.085, -3.178], [3.038, 12.213, -3.178], [1.519, 6.085, -3.178], [3.038, 8.141, -2.462], [1.519, 2.013, -2.462], [6.076, 8.141, -2.462], [4.557, 2.013, -2.462], [3.038, 6.251, -1.775], [1.519, 0.123, -1.775], [6.076, 6.251, -1.775], [4.557, 0.123, -1.775], [3.038, 4.341, -1.445], [4.557, 10.469, -1.445], [6.076, 4.341, -1.445], [7.596, 10.469, -1.445], [3.038, 9.476, -1.156], [1.519, 3.348, -1.156], [6.076, 9.476, -1.156], [4.557, 3.348, -1.156], [3.038, 0.476, -0.616], [4.557, 6.604, -0.616], [6.076, 0.476, -0.616], [7.596, 6.604, -0.616], [3.038, 9.008, 0.616], [1.519, 2.88, 0.616], [6.076, 9.008, 0.616], [4.557, 2.88, 0.616], [3.038, 0.008, 1.156], [4.557, 6.136, 1.156], [6.076, 0.008, 1.156], [7.596, 6.136, 1.156], [3.038, 5.143, 1.445], [4.557, 11.271, 1.445], [6.076, 5.143, 1.445], [7.596, 11.271, 1.445], [3.038, 3.233, 1.775], [4.557, 9.361, 1.775], [6.076, 3.233, 1.775], [7.596, 9.361, 1.775], [3.038, 1.343, 2.462], [4.557, 7.471, 2.462], [6.076, 1.343, 2.462], [7.596, 7.471, 2.462], [3.038, 9.527, 3.178], [1.519, 3.399, 3.178], [6.076, 9.527, 3.178], [4.557, 3.399, 3.178], [3.038, 7.636, 3.866], [1.519, 1.509, 3.866], [6.076, 7.636, 3.866], [4.557, 1.509, 3.866], [3.038, 5.727, 4.196], [4.557, 11.855, 4.196], [6.076, 5.727, 4.196], [7.596, 11.855, 4.196], [3.038, 10.861, 4.484], [1.519, 4.734, 4.484], [6.076, 10.861, 4.484], [4.557, 4.734, 4.484], [3.037, 1.898, 5.038], [4.559, 8.014, 5.024], [6.076, 1.861, 5.076], [7.596, 7.989, 5.072], [3.029, 10.403, 6.272], [1.521, 4.275, 6.301], [6.095, 10.409, 6.263], [4.55, 4.279, 6.286], [4.572, 7.478, 6.738], [3.034, 1.466, 6.791], [7.589, 7.502, 6.826], [6.074, 1.411, 6.848], [1.538, 0.428, 7.14], [6.075, 6.52, 7.169], [3.05, 6.542, 7.176], [4.529, 0.452, 7.186], [4.56, 10.777, 7.346], [7.602, 10.793, 7.399], [6.075, 4.613, 7.434], [3.032, 4.615, 7.452], [4.592, 8.857, 8.02], [7.559, 8.87, 8.168], [6.066, 2.757, 8.193], [3.048, 2.736, 8.192], [6.07, 10.844, 8.8], [2.974, 10.94, 8.848], [4.554, 4.763, 8.861], [1.535, 4.801, 8.961], [3.1, 9.016, 9.188], [4.596, 2.88, 9.584], [1.5, 2.951, 9.579], [6.021, 9.062, 9.598], [1.477, 1.049, 9.796], [3.022, 0.083, 9.802], [2.926, 7.217, 9.835], [6.037, 7.203, 9.874], [4.608, 0.974, 9.939], [4.477, 6.252, 9.949], [7.558, 6.139, 10.403], [3.062, 12.147, 10.43], [4.354, 9.419, 10.594], [3.07, 2.943, 10.887], [6.11, 3.19, 10.97], [7.27, 9.402, 11.274], [4.374, 5.366, 11.594], [5.811, 11.814, 11.62], [3.108, 9.428, 12.208], [2.757, 1.499, 12.35], [6.204, 4.958, 12.419], [4.12, 7.702, 12.467], [3.778, 3.79, 12.583], [7.116, 7.863, 12.618], [3.905, 11.972, 12.623], [6.054, 2.114, 12.916], [6.155, 10.33, 12.97], [2.985, 6.136, 13.091], [8.08, 11.831, 14.218], [5.044, 7.814, 14.263], [1.902, 3.632, 14.308], [4.012, 2.018, 14.371], [4.054, 10.215, 14.391], [6.979, 6.152, 14.439], [8.014, 8.652, 14.868], [4.937, 4.511, 14.894], [1.952, 0.483, 14.922], [6.041, 2.096, 16.069], [3.022, 6.196, 16.064], [6.09, 10.276, 16.057], [4.041, 0.485, 16.394], [7.042, 4.584, 16.418], [4.045, 8.65, 16.396], [3.032, 2.926, 16.766], [6.094, 7.01, 16.808], [3.059, 11.09, 16.743], [1.97, 0.476, 17.952], [4.989, 4.556, 17.953], [8.066, 8.648, 17.974], [7.048, 11.108, 18.294], [0.952, 2.948, 18.298], [4.015, 7.029, 18.315], [4.991, 1.339, 18.641], [1.974, 5.42, 18.648], [5.03, 9.479, 18.644], [3.034, 2.972, 19.829], [6.101, 7.04, 19.876], [3.052, 11.126, 19.792], [0.97, 1.31, 20.168], [4.042, 5.404, 20.223], [7.092, 9.488, 20.23], [6.039, 3.8, 20.531], [3.056, 7.855, 20.557], [6.061, 11.935, 20.52]]}, "structure_relaxed_in_r2scan": {"lattice_angstrom": [[6.077, 0.0, 0.0], [3.038, 12.256, 0.0], [0.016, -3.649, 36.734]], "species": ["Ta", "Ta", "Ta", "Co", "Co", "Co", "Ta", "Ta", "Ta", "Ta", "Ta", "Ta", "Co", "Co", "Co", "Ta", "O", "Ta", "Ta", "O", "O", "O", "O", "O", "O", "O", "Ga", "Ga", "O", "O", "Ga", "Ga", "O", "O", "Ga", "Ga", "Ga", "Ga", "O", "O", "O", "O", "O", "O", "O", "O", "Ga", "Ga", "Ga", "Ga", "O", "O", "O", "O", "Ga", "Ga", "Ga", "Ga", "O", "O", "O", "O", "O", "O", "O", "O", "Ga", "Ga", "Ga", "Ga", "O", "O", "O", "O", "Ga", "Ga", "Ga", "Ga", "O", "O", "O", "O", "O", "O", "O", "O", "Ga", "Ga", "Ga", "Ga", "O", "O", "O", "O", "Ga", "Ga", "Ga", "Ga", "O", "O", "O", "O", "O", "O", "O", "O", "Ga", "Ga", "Ga", "Ga", "O", "O", "O", "O", "Ga", "Ga", "Ga", "Ga", "O", "O", "O", "O", "O", "O", "O", "O", "Ga", "Ga", "Ga", "Ga", "O", "O", "O", "O", "Ga", "Ga", "Ga", "Ga", "O", "O", "O", "O", "O", "O", "O", "O", "Ga", "Ga", "Ga", "Ga", "O", "O", "O", "O", "Ga", "Ga", "Ga", "Ga", "O", "O", "O", "O", "O", "O", "O", "O", "Ga", "Ga", "Ga", "Ga", "O", "Ga", "O", "O", "O", "Ga", "Ga", "Ga", "O", "O", "O", "O", "O", "O", "Ta", "Ta", "Ta", "O", "Co", "Co", "Co", "Ta", "Ta", "Ta", "Ta", "Ta", "Ta", "Co", "Co", "Co", "Ta", "Ta", "Ta", "Ta", "Ta", "Ta", "Co", "Co", "Co", "Ta", "Ta", "Ta", "Ta", "Ta", "Ta", "Co", "Co", "Co", "Ta", "Ta", "Ta", "Ta", "Ta", "Ta", "Co", "Co", "Co", "Ta", "Ta", "Ta"], "cartesian_positions_angstrom": [[4.899, 5.014, -15.033], [8.008, 9.019, -15.021], [1.896, 0.825, -14.946], [0.862, 3.32, -14.607], [7.076, 11.528, -14.491], [4.002, 7.464, -14.498], [1.878, 5.871, -14.396], [5.029, 1.636, -14.311], [5.039, 9.918, -14.3], [3.0, 3.416, -13.239], [3.162, 11.445, -13.037], [6.037, 7.343, -13.017], [0.986, 1.662, -12.71], [6.955, 9.747, -12.716], [3.845, 5.777, -12.641], [6.181, 4.479, -12.604], [3.972, 1.79, -12.5], [2.789, 7.984, -12.488], [3.088, -0.01, -12.361], [2.837, 9.912, -11.676], [4.349, 4.155, -11.662], [1.535, 3.388, -11.659], [1.131, 0.169, -11.301], [6.103, 6.27, -10.903], [3.039, 6.562, -10.875], [4.311, 0.02, -10.631], [6.097, 9.539, -10.527], [4.437, 3.286, -10.052], [4.613, 8.512, -9.881], [5.938, 2.253, -9.821], [3.028, 9.408, -9.888], [1.441, 3.174, -9.847], [7.538, 8.499, -9.718], [2.986, 2.233, -9.721], [5.978, 0.349, -9.75], [4.593, 6.603, -9.646], [7.568, 6.601, -9.642], [3.115, 0.403, -9.215], [1.505, 4.711, -8.856], [4.528, 4.712, -8.854], [6.015, 10.785, -8.794], [3.035, 10.886, -8.817], [3.025, 6.743, -8.16], [1.498, 0.634, -8.157], [6.056, 6.732, -8.163], [4.573, 0.603, -8.0], [3.038, 4.908, -7.432], [4.555, 10.96, -7.427], [6.068, 4.913, -7.419], [7.581, 10.967, -7.367], [6.094, 2.979, -7.126], [4.518, 9.051, -7.104], [3.032, 2.973, -7.092], [7.6, 9.073, -7.05], [6.061, 8.083, -6.856], [3.02, 8.029, -6.8], [1.518, 1.948, -6.804], [4.57, 2.001, -6.779], [6.053, 11.351, -6.244], [4.552, 5.221, -6.26], [3.049, 11.334, -6.255], [1.518, 5.233, -6.262], [3.036, 7.599, -5.018], [1.517, 1.498, -5.032], [6.072, 7.634, -5.051], [4.561, 1.51, -5.019], [6.076, 10.878, -4.484], [4.557, 4.751, -4.484], [3.038, 10.878, -4.484], [1.519, 4.751, -4.484], [3.038, 3.757, -4.196], [4.557, 9.885, -4.196], [6.076, 3.757, -4.196], [7.596, 9.885, -4.196], [3.038, 1.848, -3.866], [4.557, 7.976, -3.866], [6.076, 1.848, -3.866], [7.596, 7.976, -3.866], [6.076, 12.213, -3.178], [4.557, 6.085, -3.178], [3.038, 12.213, -3.178], [1.519, 6.085, -3.178], [3.038, 8.141, -2.462], [1.519, 2.013, -2.462], [6.076, 8.141, -2.462], [4.557, 2.013, -2.462], [3.038, 6.251, -1.775], [1.519, 0.123, -1.775], [6.076, 6.251, -1.775], [4.557, 0.123, -1.775], [3.038, 4.341, -1.445], [4.557, 10.469, -1.445], [6.076, 4.341, -1.445], [7.596, 10.469, -1.445], [3.038, 9.476, -1.156], [1.519, 3.348, -1.156], [6.076, 9.476, -1.156], [4.557, 3.348, -1.156], [3.038, 0.476, -0.616], [4.557, 6.604, -0.616], [6.076, 0.476, -0.616], [7.596, 6.604, -0.616], [3.038, 9.008, 0.616], [1.519, 2.88, 0.616], [6.076, 9.008, 0.616], [4.557, 2.88, 0.616], [3.038, 0.008, 1.156], [4.557, 6.136, 1.156], [6.076, 0.008, 1.156], [7.596, 6.136, 1.156], [3.038, 5.143, 1.445], [4.557, 11.271, 1.445], [6.076, 5.143, 1.445], [7.596, 11.271, 1.445], [3.038, 3.233, 1.775], [4.557, 9.361, 1.775], [6.076, 3.233, 1.775], [7.596, 9.361, 1.775], [3.038, 1.343, 2.462], [4.557, 7.471, 2.462], [6.076, 1.343, 2.462], [7.596, 7.471, 2.462], [3.038, 9.527, 3.178], [1.519, 3.399, 3.178], [6.076, 9.527, 3.178], [4.557, 3.399, 3.178], [3.038, 7.636, 3.866], [1.519, 1.509, 3.866], [6.076, 7.636, 3.866], [4.557, 1.509, 3.866], [3.038, 5.727, 4.196], [4.557, 11.855, 4.196], [6.076, 5.727, 4.196], [7.596, 11.855, 4.196], [3.038, 10.861, 4.484], [1.519, 4.734, 4.484], [6.076, 10.861, 4.484], [4.557, 4.734, 4.484], [3.037, 1.882, 5.007], [4.56, 7.992, 5.002], [6.073, 1.848, 5.044], [7.595, 7.976, 5.042], [3.022, 10.382, 6.239], [1.523, 4.253, 6.26], [6.083, 10.397, 6.248], [4.558, 4.277, 6.264], [4.572, 7.479, 6.749], [3.028, 1.448, 6.783], [7.592, 7.508, 6.83], [6.067, 1.398, 6.845], [1.529, 0.405, 7.044], [6.082, 6.506, 7.092], [3.045, 6.524, 7.096], [4.526, 0.42, 7.088], [4.541, 10.76, 7.37], [7.599, 10.765, 7.412], [6.09, 4.601, 7.444], [3.031, 4.602, 7.453], [4.569, 8.855, 7.996], [7.574, 8.861, 8.144], [6.062, 2.746, 8.148], [3.059, 2.729, 8.134], [6.07, 10.842, 8.792], [2.986, 10.928, 8.791], [4.553, 4.769, 8.842], [1.537, 4.776, 8.865], [3.101, 8.999, 9.2], [4.606, 2.871, 9.575], [1.518, 2.927, 9.575], [5.999, 9.089, 9.682], [1.477, 1.014, 9.696], [3.036, 0.087, 9.818], [2.933, 7.186, 9.795], [6.013, 7.226, 9.809], [4.628, 0.963, 9.84], [4.486, 6.235, 9.992], [7.53, 6.14, 10.37], [3.074, 12.186, 10.448], [4.319, 9.452, 10.591], [3.078, 2.919, 10.818], [6.119, 3.167, 10.897], [7.222, 9.38, 11.282], [4.41, 5.362, 11.622], [5.87, 11.861, 11.61], [3.103, 9.467, 12.274], [2.786, 1.541, 12.395], [6.28, 4.907, 12.386], [4.104, 7.718, 12.46], [3.839, 3.786, 12.584], [7.128, 7.872, 12.619], [3.914, 11.99, 12.646], [6.055, 2.121, 12.93], [6.2, 10.372, 12.983], [2.971, 6.173, 13.107], [8.091, 11.85, 14.233], [5.066, 7.905, 14.251], [1.913, 3.656, 14.291], [4.021, 2.047, 14.399], [4.048, 10.229, 14.426], [6.95, 6.175, 14.438], [7.987, 8.698, 14.878], [4.935, 4.517, 14.881], [1.955, 0.494, 14.942], [6.062, 2.085, 16.102], [3.027, 6.21, 16.059], [6.084, 10.288, 16.085], [4.056, 0.485, 16.429], [7.01, 4.596, 16.426], [4.028, 8.64, 16.407], [3.031, 2.936, 16.784], [6.096, 7.053, 16.805], [3.09, 11.097, 16.777], [1.976, 0.472, 17.988], [4.965, 4.567, 17.962], [8.047, 8.642, 18.005], [7.064, 11.092, 18.315], [0.924, 2.943, 18.308], [4.027, 7.028, 18.33], [4.973, 1.314, 18.667], [1.979, 5.408, 18.643], [5.013, 9.461, 18.656], [3.026, 2.953, 19.834], [6.123, 7.012, 19.876], [3.048, 11.05, 19.839], [0.948, 1.277, 20.183], [4.042, 5.39, 20.221], [7.08, 9.467, 20.244], [6.051, 3.788, 20.524], [3.057, 7.833, 20.573], [6.06, 11.893, 20.559]]}}], "notes_on_the_results": {"notes": ["in cells 1 and 2 the two interfaces together hold much more O than the semiconductor's formula gives, as the search could add and remove atoms; a real contact with less O to draw on could have another barrier", "at electron barriers under 0.31 eV the Fermi level is inside r²SCAN's own conduction band, whose electrons may hold the barrier up", "a negative interface energy may mean that the two crystals gain by reacting, or may come from where a free chemical potential was put in its range. The barrier is that of the arrangements found, and another search could give a different one", "the search could add or remove atoms at the chemical potentials given, as if from a reservoir, and the interface energy includes what that gained; had the two crystals been their only source, with pure elements left over, the same cells would give 1.17 J/m², or less if those elements reacted in turn", "the valence edge is the highest level on the k-mesh, without spin–orbit coupling, so the gap and the hole barrier may be a little over this method's converged values"]}, "run_times": ["structure search with the learned potential PET-MAD, 4 runs (230 to 240 atoms): 980 to 1,468 s each on 16 vCPUs (AMD EPYC).", "r²SCAN relaxation, 2 runs (230 to 237 atoms): 335 to 413 s each on 16 vCPUs (AMD EPYC).", "r²SCAN single point (237 atoms): 1,172 s on 16 vCPUs (AMD EPYC).", "r²SCAN single point (230 atoms): 202 s on 16 vCPUs (AMD EPYC)."]}